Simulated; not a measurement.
{"formula": "ScFePt6", "space_group": "P4/mmm", "property": "Bader charges", "method": {"name": "r²SCAN, with Bader's analysis of the density", "program": "our DFT code", "known_error": "In our tests on over 100 crystals, our DFT code's and VASP's mean charges of an element differed by 0.01 e in the median, and by about 0.3 e at most, in perchlorates, where our DFT code's match a calculation with all the electrons."}, "notes": ["Sites are numbered by element in the order of the structure's list, and are given only where an element's atoms differ by 0.05 e or more.", "A Bader charge is not an oxidation state: in a salt it's usually smaller, and in an alloy it also counts how the atoms share the space.", "Our own script averages the atoms' charges, and gives any maximum of the density on a bond between two like atoms of a non-metal or metalloid to those atoms.", "Electrons between the atoms, as in an electride, count as an atom's unless the density has a maximum there.", "The values leave out spin–orbit coupling.", "The remaining notes are on the crystal's structure and ground state.", "r²SCAN puts the magnetic metals Cr, Fe and Co too low in energy beside many of their compounds, so one that has been made can seem unstable, most of all where that element is among its competing phases.", "r²SCAN can give a metal moments that are too large, or that the real one lacks, and can choose the wrong order."], "values": {"mean_charges_e": {"Sc": 1.72, "Fe": 1.06, "Pt": -0.46}, "charges_of_unlike_sites_e": {"Pt1": -0.58, "Pt2": -0.34, "Pt3": -0.46}, "mean_basin_volumes_Å3": {"Sc": 9.0, "Fe": 9.6, "Pt": 17.2}}, "structure": {"cell": {"a": 3.938, "c": 7.858}, "sites": [["Sc", "1a", 0, 0, 0], ["Fe", "1b", 0, 0, 0.5], ["Pt", "1c", 0.5, 0.5, 0], ["Pt", "1d", 0.5, 0.5, 0.5], ["Pt", "4i", 0, 0.5, 0.2577]], "relaxed_in": "r²SCAN", "starting_structure": "a calculated one from the Alexandria database"}, "ground_state": {"method": "r²SCAN", "program": "our DFT code", "energy_above_hull_meV_per_atom": 5, "magnetic_order": "ferromagnetic"}, "run_times": {"this_property": ["Our DFT code, r²SCAN single point with Bader charges (8 atoms, 800 k-points, spin-polarised): 87 s on 4 vCPUs (AMD EPYC)."]}}